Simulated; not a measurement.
{"formula": "PdN2Se", "space_group": "Cmcm", "property": "band gap", "method": {"name": "HSE06, without phonons or spin–orbit coupling", "program": "dft", "known_error": "In our tests HSE06 closed several narrow gaps, of up to 0.3 eV, and an optical one of 0.75 eV. A zero can also be false where the real crystal has a lower symmetry."}, "notes": ["The calculation keeps the crystal's symmetry, so it could miss a gap that needs orbitals or charges to order, or atoms to pair."], "caution": "The crystal's structure or ground state is in some doubt; see the notes after the results.", "structure": {"cell": {"a": 3.322, "b": 20.325, "c": 5.486}, "sites": [["Pd", "4a", 0, 0, 0], ["N", "8f", 0, 0.3044, 0.1503], ["Se", "4c", 0, 0.5619, 0.25]], "relaxed_in": "r²SCAN+rVV10", "starting_structure": "a calculated one from the Alexandria database"}, "values": {"band_gap_eV": 0.0}, "ground_state": {"method": "r²SCAN+rVV10", "program": "dft", "energy_above_hull_meV_per_atom": 118, "band_gap_eV": 0.0, "magnetic_order": "none"}, "notes_on_the_results": {"notes": ["The bands touch, cross or nearly do, so any gap is under 0.05 eV.", "The band edges aren't followed once the gap has closed, so how far the bands overlap or have crossed is unknown.", "The remaining notes are on the crystal's structure and ground state.", "The crystal's relaxation began in space group C2/m with 8 atoms in the primitive cell, and ended within 0.03 Å of the higher symmetry of space group Cmcm.", "The ground state's bands, in r²SCAN+rVV10, touch or overlap only slightly, and that functional can close a real gap."]}, "run_times": {"this_property": ["HSE06 single point with band energies, 3 runs (8 atoms, 100 k-points): from 19 s (bands at 9 k-points) to 24 s (bands at 20 k-points) on 16 vCPUs (AMD EPYC), summing to 66 s.", "HSE06 single point (8 atoms, 100 k-points): 14 s on 16 vCPUs (AMD EPYC).", "Together these used 21 vCPU-minutes."]}}